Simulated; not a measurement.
{"formula": "CsMnSbSe3", "space_group": "Cmc2_1", "property": "orbital make-up of the electronic states", "method": {"name": "r²SCAN+rVV10, with Löwdin's projections of the states", "program": "our DFT code", "known_error": "In our tests on 61 crystals, our DFT code and VASP agreed within 0.05 eV on a centre and 1 point on a share nine times in ten, but another choice of orbitals often changes a share by 10 to 60% of itself, and typically moves a centre by 0.1 eV, or by 0.3 for an early metal's d and 0.7 for a metal's p."}, "notes": ["Our DFT code projects the states on free atoms' orbitals, made orthogonal by Löwdin's method, and our own script averages over energy, so counts and shares are approximate.", "A shell's centre is the mean energy of the middle 80% of its filled states, over all its element's atoms, and its marks are the means around their 10% and 90% points. Its count includes its share of the bonds, so a formally empty shell has one too.", "Energies are from the valence-band top, and states are counted down to −12 eV, or −17 for Cs 5p, Sb 5s, Sb 5p and Se 4p. A shell may have gaps between its marks, so its centre is a mean and needn't be a level. Weight in a distant band can pull a mark far out, and the centre too.", "The shares of the highest filled and the lowest empty state are means over any states that are degenerate with them. Those within 0.3 eV can differ, since a flatter band nearby can outweigh that state.", "The rest of the states lies in shells that aren't named, such as most elements' outer s, or in no orbital, as between the atoms. Most metals' empty p shells aren't projected on, so their neighbours' counts and shares take in part of that weight.", "The empty d shell of Cs isn't projected on, so the other atoms' shares take in part of that weight.", "These states are calculated without spin–orbit coupling, which would split Cs 5p, Sb 5p and Se 4p.", "The remaining notes are on the crystal's structure and ground state.", "Without a U, the gap in r²SCAN+rVV10 of a compound with moments on an open d shell can be several times too narrow.", "r²SCAN+rVV10 can choose the wrong magnetic order, or give one to a crystal that really has none."], "values": {"filled_shells": {"Cs 5p": {"electrons_per_atom": 6.0, "centre_eV": -8.66, "lower_mark_eV": -9.0, "upper_mark_eV": -8.4}, "Mn 3d": {"electrons_per_atom": 5.3, "centre_eV": -2.96, "lower_mark_eV": -4.1, "upper_mark_eV": -1.1}, "Sb 5s": {"electrons_per_atom": 1.9, "centre_eV": -8.39, "lower_mark_eV": -12.7, "upper_mark_eV": -1.1}, "Sb 5p": {"electrons_per_atom": 2.4, "centre_eV": null, "lower_mark_eV": null, "upper_mark_eV": -2.1}, "Se 4p": {"electrons_per_atom": 4.8, "centre_eV": -2.53, "lower_mark_eV": -5.0, "upper_mark_eV": -0.8}}, "shares_within_0.3_eV_of_the_valence_band_top_percent": {"Se 4p": 70, "Sb 5s": 15, "Sb 5p": 7, "Mn 3d": 5, "the rest": 3}, "shares_within_0.3_eV_of_the_conduction_band_bottom_percent": {"Sb 5p": 54, "Se 4p": 21, "Mn 3d": 10, "Sb 5s": 3, "the rest": 13}, "shares_of_the_highest_filled_state_percent": {"Se 4p": 68, "Sb 5s": 15, "Sb 5p": 10, "Mn 3d": 3, "the rest": 3}, "shares_of_the_lowest_empty_state_percent": {"Sb 5p": 57, "Se 4p": 18, "Mn 3d": 9, "Sb 5s": 2, "the rest": 15}}, "structure": {"cell": {"a": 4.169, "b": 15.728, "c": 11.202}, "sites": [["Cs", "4a", 0, 0.2379, 0], ["Mn", "4a", 0, 0.0442, 0.5007], ["Sb", "4a", 0, 0.4989, 0.2525], ["Se", "4a", 0, 0.1221, 0.6959], ["Se", "4a", 0, 0.1224, 0.3061], ["Se", "4a", 0, 0.4501, 0.4816]], "relaxed_in": "r²SCAN+rVV10", "starting_structure": "a calculated one, made by putting other elements into a structure from the Materials Project or the Crystallography Open Database and relaxing it with the learned potential PET-OMat"}, "ground_state": {"method": "r²SCAN+rVV10", "program": "our DFT code", "energy_above_hull_meV_per_atom": 39, "magnetic_order": "antiferromagnetic"}, "notes_on_the_results": {"notes": ["Part of Sb 5p lies far down, among the s bands, which pull its lower mark down to −11.1 eV, and can pull its centre too, which comes out at −4.37 eV, so neither is given as a value.", "The highest energy at which Cs 5p holds most of the states is −8.33 eV, with no empty range between that and the next filled states."]}, "run_times": {"this_property": ["Our DFT code, r²SCAN+rVV10 single point with density of states (24 atoms, 48 k-points, 245-point k-mesh for the density of states, spin-polarised): 11 min on 16 vCPUs (Intel Xeon)."]}}